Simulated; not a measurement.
{"formula": "Ti3CuIn", "space_group": "C2/m", "property": "plasma frequency and Fermi velocity", "method": {"name": "r²SCAN", "program": "The DFT code and BoltzTraP2 26.3.1", "known_error": "In our tests on 28 metals, its plasma frequencies missed the measured ones by 13% in the median and were mostly too high, most of all in the magnets Fe and FeSn, at 1.7 and 2.6 times the measured."}, "notes": ["BoltzTraP2 interpolated the bands from 1352 irreducible k-points. The sums over the Fermi surface are at 300 K, without spin–orbit coupling. The plasma frequency is Drude's, unscreened. All electrons are taken to have one mean free path λ, which isn't calculated. Correlations that make electrons heavier are left out.", "These are the figures of the magnetic order that is given, and can change much with that order.", "The remaining notes are on the crystal's structure and ground state.", "r²SCAN can give a metal moments that are too large, or that the real one lacks, and can choose the wrong order."], "structure": {"cell": {"a": 13.722, "b": 4.279, "c": 5.779, "beta": 88.45}, "sites": [["Ti", "4i", 0.0081, 0, 0.2364], ["Ti", "4i", 0.2012, 0, 0.7968], ["Ti", "4i", 0.3931, 0, -0.0077], ["Cu", "4i", 0.1984, 0, 0.2706], ["In", "4i", 0.3823, 0, 0.4868]], "relaxed_in": "r²SCAN", "starting_structure": "a calculated one from the Alexandria database"}, "values": {"plasma_frequency_eV": 1.49, "rms_fermi_velocity_1e5_m_per_s": 1.79, "resistivity_times_mean_free_path_1e-16_ohm_m2": 43.1, "lowest_plasma_frequency_eV": 1.37, "highest_plasma_frequency_eV": 1.68, "resistivity_times_mean_free_path_along_best_axis_1e-16_ohm_m2": 35.7, "resistivity_times_mean_free_path_along_worst_axis_1e-16_ohm_m2": 49.7}, "ground_state": {"method": "r²SCAN", "program": "dft", "energy_above_hull_meV_per_atom": 49, "magnetic_order": "antiferromagnetic"}, "notes_on_the_results": {"notes": ["The plasma frequency is 1.68 eV at 11° from [101], 1.41 along b and 1.37 at 33° from [10−1], with a root mean square of 1.49. On their own k-mesh, these sums have 0.45 states per eV and atom at the Fermi level.", "The resistivity times λ is 35.7 × 10⁻¹⁶ Ω m² at 6° from [101], 46.5 along b and 49.7 at 29° from the normal to the ab plane, with a harmonic mean of 43.1."]}, "run_times": {"this_property": ["r²SCAN single point with band energies, 11 runs (20 atoms, 288 k-points, spin-polarised): from 57 s (bands at 85 k-points) to 2.4 min (bands at 320 k-points) on 16 vCPUs (AMD EPYC), summing to 19 min.", "BoltzTraP2, band interpolation and Boltzmann transport, 4 runs (20 atoms, 18 bands): from 5 s (85 irreducible k-points) to 11 s (1,352 irreducible k-points) on 4 vCPUs (AMD EPYC), summing to 29 s.", "Together these used 5.1 vCPU-hours."]}}